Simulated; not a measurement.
{"material": "amorphous Sn₇₅Zn₁₁Ge₉In₅ oxide", "family": "amorphous oxide semiconductors", "design": {"base": "Sn", "second": "Zn", "second_percent": 11, "third": "In", "third_percent": 5, "fourth": "Ge", "fourth_percent": 9}, "nominal_atomic_percent": {"Ge": 3.14, "In": 1.75, "O": 65.1, "Sn": 26.18, "Zn": 3.84}, "method": "One cell of this glass, which learned potentials quenched from the melt and DFT then relaxed. One cell's values scatter about the glass's. Springs kept the hot anions from pairing. So fast a quench leaves more disorder than a real glass has, and the composition may really crystallise or unmix. VASP then calculated the cells in r²SCAN+rVV10 at one k-point, without spin. A cell counts as relaxed if no force is over 0.15 eV/Å. A learned potential proposes how the ions follow a strain or a field, and directions in which it slides are pinned. That can leave one cell's modulus a fifth too high. The moduli are Voigt's averages, an upper bound. Neighbours are counted within 1.32 times the cation's usual distance to its three nearest anions, and their means are over the cations. The mean bond length averages each kind of bond's median. The formation energy is from the elements' crystals and molecules, whose runs had their own cutoff and k-meshes, with no correction. The electrons' responses are plain r²SCAN's. ε∞ is from our DFT code, by perturbation theory on a 3×3×3 mesh, with the cells as VASP had relaxed them. The ions' part of κ is VASP's, with Born charges from a finite field at one k-point. The spectrum is VASP's, of independent electrons on a 3×3×3 mesh, with the empty bands raised by HSE06's shift. Tauc's line is fitted where α is 30,000 to 200,000 per cm, and no gap is given where it ends well below the cells' lowest transitions. The index is at 633 nm, from our DFT code's ε∞, with that spectrum's dispersion.", "check_against_measurements": {"summary": "Against measurements on dense films and bulk glasses of oxides and oxynitrides, this method's mean error, and its root-mean-square error in a change, were: density 1% low and 5% (45 cases); Young's modulus 18% low and 21% (29 cases); index 1% high and 3% (34 cases); dielectric constant κ 3% low and 37% (76 cases); Tauc gap 13% low and 23% (31 cases, and 1 with no value). Over amorphous materials of all sorts, they were 1% high and 2% for 50 bond lengths, and 1% high and 13% for 53 coordination numbers. No formation energy or thermal conductivity was compared. Those cases had ε∞ from VASP's finite field at one k-point, so the index and κ with our DFT code's ε∞ haven't been compared with measurements.", "properties": {"density": {"bar": "met", "least_change_taken_as_resolved": "12%"}, "Young's modulus": {"bar": "missed, with an error in a change of 21% (23% among films), against a bar of 11% and 64% for predicting no change", "least_change_taken_as_resolved": "26%"}, "refractive index": {"bar": "missed, with an error in a change of 4.1% among films, against a bar of 3.5% and 19% for predicting no change", "least_change_taken_as_resolved": "7%"}, "dielectric constant κ": {"bar": "missed, with an error in a change of 37% (45% among films), against a bar of 15% and 90% for predicting no change", "least_change_taken_as_resolved": "57%"}, "mean bond length": {"bar": "missed, with an error in a change of 2.7% among films, against a bar of 2% and 22% for predicting no change", "least_change_taken_as_resolved": "4%"}, "mean coordination number": {"bar": "missed, with an error in a change of 13% (15% among films), against a bar of 10% and 69% for predicting no change", "least_change_taken_as_resolved": "17%"}}}, "atoms_in_the_cell": {"Ge": 3, "In": 2, "O": 64, "Sn": 26, "Zn": 3}, "density_g_per_cm3": 6.433, "youngs_modulus_gpa": 135.972, "mean_coordination": 5.765, "mean_bond_length_angstrom": 2.056, "formation_energy_ev_per_atom": -1.719, "static_dielectric_constant": 13.286, "refractive_index": 2.129, "bulk_modulus_gpa": 119.659, "shear_modulus_gpa": 51.874, "electronic_dielectric_constant": 4.293, "hse06_gap_between_levels_at_gamma_ev": 2.231, "failures": [], "structure_from_the_learned_potential": {"cubic_cell_side_angstrom": 10.724, "positions_angstrom": {"Ge": [[5.32, 6.33, 7.695], [7.505, 6.39, 9.92], [8.075, 2.572, 7.663]], "In": [[6.035, 7.576, 4.968], [2.753, 5.773, 5.403]], "O": [[9.853, 2.18, 7.787], [6.255, 0.533, 2.646], [7.385, 9.151, 5.442], [3.124, 8.371, 0.167], [10.081, 4.68, 1.579], [4.266, 7.55, 8.525], [1.505, 9.52, 8.508], [7.604, 7.749, 2.829], [9.962, 2.499, 5.166], [8.559, 9.969, 1.387], [3.524, 4.019, 10.115], [7.953, 2.172, 1.02], [6.043, 2.715, 4.638], [9.28, 7.052, 1.001], [8.415, 7.989, 9.198], [7.25, 5.899, 4.507], [6.77, 7.036, 6.946], [1.653, 9.061, 5.724], [5.62, 9.02, 3.549], [4.582, 4.856, 7.056], [3.504, 1.183, 3.904], [1.956, 6.83, 3.886], [8.233, 3.819, 3.106], [4.644, 6.364, 1.944], [3.999, 10.348, 9.268], [9.586, 10.173, 6.872], [0.897, 7.88, 1.9], [3.834, 4.463, 3.639], [10.318, 2.579, 10.474], [5.334, 9.53, 1.02], [4.16, 1.975, 6.691], [2.257, 5.665, 1.274], [9.795, 9.227, 4.137], [5.447, 3.116, 1.543], [7.777, 4.002, 6.722], [5.105, 2.011, 9.064], [1.812, 6.675, 7.284], [1.892, 3.262, 8.192], [6.461, 7.586, 10.694], [7.48, 5.233, 0.764], [1.374, 3.137, 3.823], [6.39, 9.595, 8.354], [2.535, 3.8, 5.9], [0.393, 10.123, 0.64], [7.138, 1.207, 7.141], [1.063, 0.114, 3.943], [1.047, 1.012, 6.468], [9.374, 10.613, 9.594], [4.241, 7.155, 6.008], [8.392, 0.804, 3.93], [9.423, 7.145, 6.88], [2.257, 3.021, 1.334], [0.694, 4.998, 9.835], [6.179, 5.571, 9.059], [2.996, 9.092, 3.133], [2.941, 0.445, 1.369], [1.521, 1.152, 9.599], [10.486, 1.758, 2.287], [8.969, 5.458, 9.348], [0.305, 7.553, 9.836], [7.655, 2.969, 9.347], [10.52, 4.822, 6.792], [9.85, 5.493, 4.12], [4.04, 10.007, 6.564]], "Sn": [[1.78, 1.544, 2.657], [9.578, 0.893, 0.724], [2.83, 8.456, 7.24], [0.125, 0.349, 8.234], [8.841, 3.889, 10.71], [7.723, 9.716, 3.374], [5.107, 8.83, 9.905], [5.289, 0.487, 7.687], [6.915, 2.357, 2.931], [10.227, 3.538, 3.378], [0.709, 3.048, 6.517], [0.423, 6.24, 0.723], [0.995, 8.651, 3.862], [3.923, 3.387, 8.206], [8.705, 5.504, 5.874], [2.247, 10.141, 10.403], [10.027, 0.39, 5.046], [0.048, 6.258, 8.25], [4.138, 2.923, 4.865], [8.053, 8.774, 7.304], [2.933, 7.42, 2.004], [1.557, 3.169, 10.176], [8.356, 5.905, 2.651], [3.862, 4.396, 1.571], [4.445, 10.414, 2.582], [9.586, 8.802, 10.715]], "Zn": [[2.595, 0.12, 5.502], [5.962, 7.789, 1.825], [6.135, 2.48, 10.573]]}}, "structure_relaxed_by_dft": {"cubic_cell_side_angstrom": 10.706, "positions_angstrom": {"Ge": [[5.298, 6.311, 7.659], [7.483, 6.366, 9.892], [8.055, 2.568, 7.644]], "In": [[6.01, 7.564, 4.953], [2.734, 5.747, 5.386]], "O": [[9.836, 2.174, 7.773], [6.24, 0.532, 2.706], [7.351, 9.153, 5.433], [3.135, 8.355, 0.186], [10.076, 4.667, 1.566], [4.249, 7.527, 8.509], [1.493, 9.492, 8.49], [7.61, 7.752, 2.811], [9.962, 2.513, 5.151], [8.543, 9.955, 1.401], [3.54, 4.04, 10.103], [7.936, 2.162, 1.03], [6.036, 2.737, 4.649], [9.261, 7.03, 0.997], [8.386, 7.972, 9.191], [7.236, 5.902, 4.493], [6.762, 7.024, 6.926], [1.638, 9.052, 5.715], [5.585, 8.981, 3.525], [4.563, 4.82, 7.037], [3.503, 1.187, 3.891], [1.95, 6.828, 3.885], [8.228, 3.82, 3.1], [4.647, 6.355, 1.946], [3.968, 10.309, 9.221], [9.556, 10.163, 6.865], [0.885, 7.873, 1.895], [3.84, 4.462, 3.636], [10.302, 2.573, 10.448], [5.365, 9.576, 0.984], [4.15, 1.961, 6.692], [2.25, 5.648, 1.287], [9.77, 9.209, 4.14], [5.442, 3.102, 1.562], [7.758, 4.006, 6.708], [5.097, 1.972, 9.078], [1.808, 6.659, 7.262], [1.909, 3.256, 8.184], [6.415, 7.543, 10.669], [7.457, 5.221, 0.764], [1.391, 3.152, 3.784], [6.376, 9.572, 8.346], [2.509, 3.776, 5.875], [0.391, 10.103, 0.641], [7.111, 1.201, 7.124], [1.051, 0.121, 3.926], [1.048, 1.005, 6.459], [9.342, 10.594, 9.58], [4.235, 7.117, 6.002], [8.391, 0.822, 3.925], [9.407, 7.148, 6.87], [2.277, 3.005, 1.319], [0.713, 4.999, 9.811], [6.165, 5.54, 9.018], [2.983, 9.088, 3.123], [2.937, 0.438, 1.356], [1.515, 1.149, 9.584], [10.47, 1.764, 2.275], [8.963, 5.437, 9.33], [0.302, 7.554, 9.818], [7.639, 2.956, 9.332], [10.499, 4.818, 6.786], [9.839, 5.51, 4.107], [4.051, 9.97, 6.526]], "Sn": [[1.778, 1.541, 2.641], [9.56, 0.891, 0.723], [2.823, 8.441, 7.221], [0.123, 0.342, 8.225], [8.821, 3.877, 10.693], [7.717, 9.706, 3.384], [5.084, 8.804, 9.887], [5.272, 0.47, 7.674], [6.913, 2.354, 2.951], [10.224, 3.547, 3.366], [0.706, 3.043, 6.525], [0.426, 6.233, 0.717], [0.991, 8.65, 3.851], [3.941, 3.367, 8.222], [8.691, 5.508, 5.863], [2.238, 10.116, 10.382], [10.016, 0.399, 5.046], [0.056, 6.254, 8.237], [4.128, 2.918, 4.866], [8.029, 8.765, 7.295], [2.926, 7.4, 2.019], [1.556, 3.167, 10.159], [8.336, 5.9, 2.64], [3.87, 4.394, 1.564], [4.441, 10.399, 2.563], [9.554, 8.784, 10.705]], "Zn": [[2.602, 0.126, 5.486], [5.959, 7.794, 1.814], [6.14, 2.446, 10.581]]}}, "run_times": ["r²SCAN response to a field in our DFT code, 4 runs (98 to 100 atoms): 27 to 34 s each on one H100."]}